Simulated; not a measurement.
{"subject": "Diffusion of one Mg adatom on diamond(111), with one H on each top C atom", "series": ["Adatoms on diamond(111), with one H on each top C atom, in which the adatom changes"], "substrate": "The cell has C₉₆H₃₂ and one adatom, in 10.06 × 10.06 Å at 120°, and is 22.3 Å high. The slab was cut from the bulk crystal, with 3 bilayers and an H-capped back. The lowest bilayer and its H are held. Its lattice constants are r²SCAN+rVV10's. The clean slab was relaxed in each semilocal method, also from one random shake, which found nothing lower by over 0.02 eV.", "method": {"r²SCAN+rVV10": "Plane-wave PAW in the DFT code, with a cutoff of 510 eV (the middle of a smooth one), 2 × 2 k-points centred on Γ, Gaussian smearing of 0.01 eV extrapolated to zero, and a dipole correction. Spin is collinear, with a free moment. Each site and saddle is converged to 0.03 eV/Å on DFT's own forces, and each saddle's DFT curvature along its path is negative or nearly zero, unless a doubt says otherwise. Forces had an SCF tolerance of 1e-6 eV an atom, which is looser than the default. Each energy had the default, and the program's search for lower electronic states.", "rev-vdW-DF2": "Converged in the same way in the same cell, with a cutoff of 510 eV. Its points began at r²SCAN+rVV10's, and it had no search of its own for other sites or paths.", "PBEsol": "Converged in the same way in the same cell, with a cutoff of 510 eV. Its points began at r²SCAN+rVV10's, and it had no search of its own for other sites or paths.", "HSE06+D3(BJ)": "Single points on r²SCAN+rVV10's structures, at 510 eV, with the search for lower electronic states. D3 has its published weights, under which its coefficients can jump along a path, so the barriers are HSE06's without it. Only each route's highest saddle was repeated.", "search": "The learned potential PET-MAD-S v1.6.0, corrected to this case's 17 r²SCAN+rVV10 points, proposed the structures. From 6 unlike places it found 3 sites and traced 2 paths between sites. Exchange with the surface's atoms isn't covered. Every energy here is DFT's, but which sites a saddle joins, and the stability of each point in other directions, rest on that corrected potential. Two uncorrected potentials also relaxed starts on and between the surface's caps. DFT tried 2 proposals of theirs, which gave no site under the lowest until then. Routes that stop at a minimum beneath the surface weren't sought.", "left_out": "The energies have no zero-point or thermal part, and no spin–orbit coupling. The cell is neutral, and the surface has no defects but those named."}, "known_errors": ["Against 87 measured barriers on flat faces, mostly of metals, r²SCAN+rVV10's median error is 26% (0.08 eV), more often too high than too low, which misses our mark of 20%. Between cases that share an adatom or a substrate and differ by over 0.1 eV, it has the right order in 169 of 186 pairs, with a mean error of 47% of the mean difference. The measurements have errors too, and those of different laboratories sometimes differ severalfold. Only 9 of them aren't on metals (Ge(001), Si(001), TiO2(110), graphene), and there the median error is 31% (0.09 eV), or 26% in PBEsol.", "Against 26 measured adsorption energies of metal atoms, nearly all on metals, r²SCAN+rVV10's median error is 26% (0.53 eV; always guessing the measured median gives 15%), and it binds too strongly in 21. That misses our mark of 10%.", "A harder search from other starts, begun on another potential, was made for 19 random cases of this sort (4 slower ones, on the less symmetric faces above all, had not ended, and may do worse). It changed 1 of 18 barriers by over 0.03 eV (+0.12 eV), and 3 more had a value in only one of the searches. Rearranged structures are only met by chance, and it met one over 0.1 eV below the usual search's lowest in 4 of those cases. In one its lowest site was 0.1 eV (3%) lower.", "Thicker or wider slabs of this sort weren't tried with an adatom."], "meanings": "An adsorption energy is from the clean slab and the free atom, and is negative where the atom binds. A barrier for hopping is the highest saddle on the lowest route that was found from the adatom's lowest site to a copy of it, less that site's energy. A structure counts as rearranged, and not as a site, if an atom of the slab has left its place, or if the adatom lies over 2 Å below where it would touch the slab from above (by covalent radii). Hydrogen isn't counted in that height, and at a site the hydrogens may have turned, and one may have left its atom, by up to 4.2 Å.", "doubts": ["Some of these results are doubtful; see the notes after them."], "energies_eV": {"barrier for hopping, in the easiest direction": {"r²SCAN+rVV10": 0.0, "rev-vdW-DF2": 0.0, "PBEsol": 0.0, "HSE06": 0.003}, "adsorption energy": {"r²SCAN+rVV10": -0.15, "rev-vdW-DF2": -0.145, "PBEsol": -0.077, "HSE06+D3(BJ)": -0.247}, "adsorption energy in a structure with a surface bond to H opened": {"r²SCAN+rVV10": 0.445, "rev-vdW-DF2": 0.627, "PBEsol": 0.596}}, "agreement_between_methods": ["The barrier for hopping spans 0.003 eV among these 4 methods.", "The adsorption energy spans 0.170 eV among these 4 methods, or 110% of their mean size.", "The adsorption energy in a structure with a surface bond to H opened spans 0.182 eV among these 3 methods, or 33% of their mean size.", "They agree on the sign of each energy that more than one of them gives."], "rates_per_second": {"about": "At 25, 100, 250 and 400 °C, for crossing one copy of that saddle from the site that its barrier counts from, by transition-state theory with no tunnelling or recrossing. The prefactors haven't been checked against measurements, and an error of 0.1 eV in a barrier changes a rate 49-fold at 25 °C and 5.6-fold at 400 °C.", "hopping, in the easiest direction": {"prefactor": "6.2e12, 7.8e12, 1.1e13, 1.4e13 (assumed to be kT/h, so these rates may be tenfold off or more)", "note": "The barrier is under 3 kT from 25 °C in r²SCAN+rVV10, rev-vdW-DF2, PBEsol and HSE06. The motion is then no longer by separate hops, and the rate is only a scale.", "r²SCAN+rVV10": "6.2e12, 7.8e12, 1.1e13, 1.4e13", "rev-vdW-DF2": "6.2e12, 7.8e12, 1.1e13, 1.4e13", "PBEsol": "6.2e12, 7.8e12, 1.1e13, 1.4e13", "HSE06": "5.5e12, 7.1e12, 1.0e13, 1.3e13", "fastest_over_slowest": "1.1, 1.1, 1.1, 1.1"}}, "routes_in_r²SCAN+rVV10": {"barrier for hopping, in the easiest direction": "Routes of this height span the whole plane. On the corrected potential one of them has 2 moves, of 1.3 and 1.4 Å, and advances by (-1.2, -2.2) Å."}, "sites_and_saddles_in_r²SCAN+rVV10": {"lowest site": {"nearest_neighbours_A": "1 H at 3.37, 2 H at 3.38, 2 H at 4.20, 1 H at 4.22", "height_over_the_clean_slab's_outermost_atom_A": 3.04, "most_displaced_atom_of_the_slab": "C, by 0.00 Å", "adatom's_Bader_charge_e": 0.04, "adatom's_Hirshfeld_moment_muB": 0.0, "highest_filled_and_lowest_empty_level_at_the_sampled_k_points_from_the_vacuum_eV": {"r²SCAN+rVV10": [-3.91, -1.49], "HSE06+D3(BJ)": [-4.34, -1.36]}, "atoms_around_the_adatom_A": "Mg 0.00 0.00 0.00; H 0.00 1.44 -3.05; H -1.25 -0.74 -3.05; H 1.26 -0.74 -3.05; H -2.51 1.44 -3.04; H 2.52 1.44 -3.04; H 0.00 -2.92 -3.04"}, "saddle of the hop": {"energy_over_the_lowest_site_eV": 0.0, "nearest_neighbours_A": "1 H at 3.20, 1 H at 3.39, 1 H at 3.43, 1 H at 4.03, 1 H at 4.10", "height_over_the_clean_slab's_outermost_atom_A": 2.99, "most_displaced_atom_of_the_slab": "H, by 0.00 Å", "adatom's_Bader_charge_e": 0.04, "adatom's_Hirshfeld_moment_muB": 0.0, "highest_filled_and_lowest_empty_level_at_the_sampled_k_points_from_the_vacuum_eV": {"r²SCAN+rVV10": [-3.92, -1.5], "HSE06+D3(BJ)": [-4.36, -1.37]}, "adatom's_rough_share_of_the_motion_along_the_path": 0.99, "atoms_around_the_adatom_A": "Mg 0.00 0.00 0.00; H -0.94 -0.61 -2.99; H 0.31 1.57 -2.99; H 1.57 -0.60 -2.99; H -2.20 1.57 -2.99; H 0.31 -2.78 -2.99"}, "structure with a surface bond to H opened": {"found": "Apart from the search, by a relaxation that began with the atom inside such a bond. Here one C–H bond has gone from 1.10 to 3.87 Å, with that H 1.72 Å from the adatom. Any other method relaxed this structure.", "nearest_neighbours_A": "1 H at 1.72, 1 C at 2.15", "height_over_the_clean_slab's_outermost_atom_A": 1.08, "most_displaced_atom_of_the_slab": "H, by 2.80 Å, with its neighbours 1 Mg at 1.72 Å", "adatom's_Hirshfeld_moment_muB": 0.0, "atoms_around_the_adatom_A": "Mg 0.00 0.00 0.00; H -0.03 -0.03 1.72; C 0.02 0.03 -2.15; H -1.24 -2.16 -1.08; H -2.51 0.03 -1.08; H 1.29 -2.16 -1.08; H -1.25 2.22 -1.08; H 2.55 0.03 -1.08; H 1.29 2.22 -1.08; C 0.02 -1.41 -2.67; C -1.23 0.75 -2.67; C 1.27 0.75 -2.67; C -1.23 -2.15 -2.19; C -2.49 0.03 -2.19; C 1.28 -2.15 -2.19; C -1.24 2.21 -2.19; C 2.54 0.03 -2.19; C 1.28 2.21 -2.19; C -2.49 -1.42 -2.67; C 2.54 -1.42 -2.67; C 0.02 2.93 -2.67"}}, "clean_surface": {"band_edges_on_a_Γ_centred_3x3_mesh_from_the_vacuum_eV": {"r²SCAN+rVV10": [-3.81, -0.71], "HSE06+D3(BJ)": [-4.24, -0.72]}, "the_same_at_the_k_points_of_the_adatom's_runs,_which_can_miss_the_edges": {"r²SCAN+rVV10": [-3.81, -0.7], "HSE06+D3(BJ)": [-4.24, -0.72]}}, "free_atom": {"moment_muB": {"r²SCAN+rVV10": 0.0, "rev-vdW-DF2": 0.0, "PBEsol": 0.0, "HSE06+D3(BJ)": 0.0}}, "notes_on_the_results": {"doubts": ["The search's lowest site opens no bond of the surface's caps. A separate start, with the atom inside one of the surface's bonds to H, ended with one C–H bond open, 0.59 eV higher in r²SCAN+rVV10. That is only a local minimum, and other such structures, which can be far lower, weren't sought.", "A barrier this small isn't resolved, and says only that the surface is flat to within about 0.01 eV."]}, "run_times": ["r²SCAN+rVV10 relaxation of a clean slab (128 atoms): 45 s on 16 vCPUs (AMD EPYC).", "search for sites and paths on the learned potential PET-MAD-S v1.6.0 (129 atoms): 96 s on 16 vCPUs (AMD EPYC).", "r²SCAN+rVV10 single points that steer the search in the DFT code, 6 runs (129 atoms): 8 to 25 s each on one H100.", "search for sites and paths on the learned potential PET-MAD-S v1.6.0, corrected to the DFT points so far, 4 runs (129 atoms): 92 to 143 s each on 16 vCPUs (AMD EPYC, Intel Xeon).", "r²SCAN+rVV10 points that settle a minimum, and its search for lower states, in the DFT code, 6 runs (129 atoms): 28 to 50 s each on one H100.", "r²SCAN+rVV10 points that settle a saddle, and its search for lower states, in the DFT code (129 atoms): 73 s on one H100.", "search for sites between the caps, on the learned potential PET-MAD-S v1.6.0 (129 atoms): 43 s on 16 vCPUs (Intel Xeon).", "search for sites between the caps, on the learned potential PET-OMat-S v1.0.0 (129 atoms): 69 s on 16 vCPUs (AMD EPYC).", "r²SCAN+rVV10 single point of a clean slab, with the search for lower states, in the DFT code (128 atoms): 45 s on 16 vCPUs (AMD EPYC).", "r²SCAN+rVV10 states of a free atom in the DFT code (1 atoms): 47 s on 8 vCPUs (AMD EPYC).", "r²SCAN+rVV10 single point of a clean slab, for its band edges, in the DFT code (128 atoms): 9 s on one H200.", "rev-vdW-DF2 relaxation of a clean slab, 2 runs (128 atoms): 20 to 63 s each on 16 vCPUs (AMD EPYC).", "rev-vdW-DF2 points that settle a minimum, and its search for lower states, in the DFT code, 4 runs (129 atoms): 21 to 27 s each on one H100.", "PBEsol relaxation of a clean slab, 2 runs (128 atoms): 10 to 36 s each on 16 vCPUs (AMD EPYC).", "PBEsol points that settle a minimum, and its search for lower states, in the DFT code, 4 runs (129 atoms): 28 to 82 s each on one H100.", "r²SCAN+rVV10 single points for the adatom's vibrations in the DFT code, 2 runs (129 atoms): 18 s each on one H100.", "rev-vdW-DF2 single point of a clean slab, with the search for lower states, in the DFT code (128 atoms): 54 s on 16 vCPUs (AMD EPYC).", "rev-vdW-DF2 states of a free atom in the DFT code (1 atoms): 17 s on 8 vCPUs (AMD EPYC).", "rev-vdW-DF2 points that settle a saddle, and its search for lower states, in the DFT code (129 atoms): 28 s on one H100.", "PBEsol single point of a clean slab, with the search for lower states, in the DFT code (128 atoms): 37 s on 16 vCPUs (AMD EPYC).", "PBEsol states of a free atom in the DFT code (1 atoms): 8 s on 8 vCPUs (AMD EPYC).", "PBEsol points that settle a saddle, and its search for lower states, in the DFT code (129 atoms): 32 s on one H100.", "HSE06+D3(BJ) single point of a clean slab, with the search for lower states, in the DFT code (128 atoms): 29 s on one H200.", "HSE06+D3(BJ) states of a free atom in the DFT code (1 atoms): 50 s on 8 vCPUs (AMD EPYC 9755).", "HSE06+D3(BJ) single point of a clean slab, for its band edges, in the DFT code (128 atoms): 12 s on one H200.", "HSE06+D3(BJ) single points, with the search for lower states, in the DFT code (129 atoms): 42 s on one H100."]}